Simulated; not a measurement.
{"formula": "Ta3V2Ru", "space_group": "P4/mmm", "property": "orbital make-up of the electronic states", "method": {"name": "r²SCAN, with Löwdin's projections of the states", "program": "our DFT code", "known_error": "In our tests on 61 crystals, our DFT code and VASP agreed within 0.05 eV on a centre and 1 point on a share nine times in ten, but another choice of orbitals often changes a share by 10 to 60% of itself, and typically moves a centre by 0.1 eV, or by 0.3 for an early metal's d and 0.7 for a metal's p."}, "notes": ["Our DFT code projects the states on free atoms' orbitals, made orthogonal by Löwdin's method, and our own script averages over energy, so counts and shares are approximate.", "A shell's centre is the mean energy of the middle 80% of its filled states, over all its element's atoms, and its marks are the means around their 10% and 90% points. Its count includes its share of the bonds, so a formally empty shell has one too.", "Energies are from the Fermi level, and states are counted down to −12 eV, or −17 for Ta 5d and V 3d. A shell may have gaps between its marks, so its centre is a mean and needn't be a level. Weight in a distant band can pull a mark far out, and the centre too.", "Densities of states are of both spins, and are converged to about 5%, except beside narrow peaks and in dips. Those at the Fermi level are averaged over about 0.1 eV, so beside a steep edge they take in its tail.", "The rest of the states lies in shells that aren't named, such as most elements' outer s, or in no orbital, as between the atoms. Most metals' empty p shells aren't projected on, so their neighbours' counts and shares take in part of that weight.", "These states are calculated without spin–orbit coupling, which would split Ta 5d."], "structure": {"cell": {"a": 3.135, "c": 9.528}, "sites": [["Ta", "1a", 0, 0, 0], ["Ta", "2g", 0, 0, 0.3311], ["V", "2h", 0.5, 0.5, 0.1664], ["Ru", "1d", 0.5, 0.5, 0.5]], "relaxed_in": "r²SCAN", "starting_structure": "a calculated one from the Alexandria database"}, "values": {"filled_shells": {"Ta 5d": {"electrons_per_atom": 4.0, "centre_eV": -2.23, "lower_mark_eV": -4.4, "upper_mark_eV": -0.5}, "V 3d": {"electrons_per_atom": 4.0, "centre_eV": -1.32, "lower_mark_eV": -3.3, "upper_mark_eV": -0.3}, "Ru 4d": {"electrons_per_atom": 7.3, "centre_eV": -3.23, "lower_mark_eV": -4.9, "upper_mark_eV": -1.3}}, "states_at_the_fermi_level_per_eV_per_atom": 0.87, "mean_states_per_eV_per_atom_in_ranges_from_the_fermi_level": {"−1.5 to 0 eV": 1.21, "−0.3 to 0 eV": 1.0, "0 to 0.3 eV": 0.75, "0 to 1.5 eV": 0.74}, "shares_at_the_fermi_level_percent": {"V 3d": 49, "Ta 5d": 32, "Ru 4d": 6, "the rest": 14}, "states_at_the_fermi_level_per_eV_per_atom_of_its_element": {"Ta 5d": 0.55, "V 3d": 1.28, "Ru 4d": 0.29}}, "ground_state": {"method": "r²SCAN", "program": "our DFT code", "energy_above_hull_meV_per_atom": 56, "magnetic_order": "none"}, "notes_on_the_results": {"notes": ["Within 1.5 eV of the Fermi level the density of states, per eV and atom and averaged over about 0.1 eV, is highest (1.56) at −0.75 eV. Within 1.5 eV of the Fermi level it is lowest (0.48) at +0.50 eV."]}, "run_times": {"this_property": ["Our DFT code, r²SCAN single point with density of states (6 atoms, 484 k-points, 3,087-point k-mesh for the density of states): 27 s on 4 vCPUs (AMD EPYC)."]}}